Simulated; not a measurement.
{"formula": "Nb3PTe3", "space_group": "P6_3/m", "property": "optical response and colour of a metal", "method": {"name": "r²SCAN", "program": "dft", "known_error": "In our tests on 21 metals, its reflectance near 633 nm missed the measured one by 4 percentage points in the median, but by 19 to 28 in copper, TiN and AuAl₂, and in an earlier test by 38 in VN."}, "notes": ["The spectrum is that of independent particles, without local fields or spin–orbit coupling. The free electrons' damping isn't calculated, but taken as 0.1 eV. The transitions between bands are smeared by 0.1 eV, and their lifetimes, which would smooth peaks and dips, are left out.", "A reflectance is a flat surface's at normal incidence, and the colour is that of its mirror reflection in daylight. They and ε are means over polarisations. The film is free-standing and has that mean ε, and the sunlight is AM1.5G. The sphere is far smaller than the wavelength, and a value for a range is a mean over photon energy. The dip is the lowest clear local minimum from 390 to 750 nm, and its place is only rough.", "The lowest plasmon is taken as the first energy at which ε₁ rises through zero with an ε₂ under 2, or under 5 if that zero is sharp. The strongest peak of energy loss can lie far higher. Over 8 eV ε₁ often grazes zero, so the plasmon can be many eV wide, and another zero could have counted. Its energy hasn't been tested against measurement."], "values": {"unscreened_plasma_energy_of_free_electrons_eV": 1.86, "least_unscreened_plasma_energy_over_polarisations_eV": 1.5, "polarisation_of_plasmon_and_onset": "along c", "lowest_plasmon_eV": 18.8, "interband_onset_eV": null, "reflectance_percent": {"450 nm": 35, "550 nm": 44, "633 nm": 42, "650 nm": 42}, "permittivity_at_633_nm": {"ε1": 6.0, "ε2": 13}, "dip_in_reflectance": {"wavelength_nm": 460, "reflectance_percent": 34}, "interband_ε2": {"0.5 eV": 42, "0.75 eV": 29, "1 eV": 28, "1.25 eV": 29, "1.5 eV": 13, "2 eV": 13, "3 eV": 10, "5 eV": 9.6}, "colour_CIELAB": {"L*": 70, "a*": -1, "b*": 8, "C*": 8}, "sunlight_absorbed_by_an_opaque_piece_percent": 53, "daylight_through_a_10_nm_film_percent": 34, "width_of_hyperbolic_range_eV": 0.0, "absorption_of_a_small_sphere_in_water_um2_per_um3": {"400 to 700 nm": 14, "700 to 1350 nm": 7.0}, "mean_interband_ε2_from_800_to_2500_nm": 27}, "structure": {"cell": {"a": 10.415, "c": 3.543}, "sites": [["Nb", "6h", 0.5111, 0.137, 0.25], ["P", "2c", "1/3", "2/3", 0.25], ["Te", "6h", 0.3288, 0.2825, 0.25]], "relaxed_in": "r²SCAN", "starting_structure": "a guess, made by putting other elements into another crystal's structure, and relaxing or resizing it with learned potentials"}, "ground_state": {"method": "r²SCAN", "program": "dft", "energy_above_hull_meV_per_atom": 43, "magnetic_order": "none"}, "notes_on_the_results": {"notes": ["The free electrons' plasma energy is 1.86 eV (1.5 across c and 2.4 along c). The plasmon is given for light polarised along c, where the crystal conducts best. That polarisation's ε₁ first rises through zero at 0.26 eV, but with an ε₂ of 97 that is too damped to count as a plasmon. The lowest zero that is sharp, or has little loss, is the plasmon at 18.80 eV.", "Up to 8 eV, the mean ε₂ of the transitions between bands has a local peak of 14 at 3.3 eV. For light polarised along c, the ε₂ of the transitions between bands is already over 1 at 0.3 eV, the lowest energy that is looked at, so no onset is given. A clear window, in which it stays under 1 just above the plasmon, is looked for only where the plasmon lies under 5 eV.", "Between 0.5 and 5 eV, a small sphere of it in water absorbs with its most prominent peak at 2.36 eV, where its cross-section for each volume is 18 μm² per μm³ and ε is 1.6 + 9.0i for the polarisation that absorbs most. By 5 eV that cross-section has risen further, to 46. The sphere's plasmon needs ε₁ near −3.5 and a small ε₂.", "From 3.77 eV to 5.99 eV, ε₁ is negative for one polarisation and positive for another, and that is the widest of several such stretches. But to count as hyperbolic it has to be larger in size than ε₂ in both, and no such range is 0.05 eV wide. Within that stretch it comes nearest at 4.36 eV, where ε is 4.3 + 11i across c and −3.2 + 9.4i along c."]}, "run_times": {"this_property": ["r²SCAN single point with independent-particle optics (14 atoms, 300 k-points, 216 bands, k·p interpolation between the k-points): 48 s on 16 vCPUs (AMD EPYC)."]}}